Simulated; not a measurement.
{"title": "Selective deposition: the packing of a layer of SiMe₃(NMe₂) [(dimethylamino)trimethylsilane] on bare Ta(110)", "series": [{"series": "Selective deposition: a layer of SiMe₃(NMe₂) [(dimethylamino)trimethylsilane] on each surface", "what_changes": "the surface"}, {"series": "Selective deposition: a layer of each inhibitor on bare Ta(110)", "what_changes": "the inhibitor"}], "layer": "a layer of SiC₅H₁₄N from SiMe₃(NMe₂), held by C–Ta and N–Ta bonds", "equation": "SiMe₃(NMe₂) → SiC₅H₁₄N* + ½ H₂", "notation": "A star marks what is bound to the surface.", "method": {"slab": "The slab was cut from the bulk crystal, with 4 atomic layers. The lowest 2 are held at the bulk's places. For this record DFT relaxed all but the 32 held atoms of the slab's 64 (Ta₆₄), in a periodic cell of 11.41 by 11.41 Å at 109° (1.23 nm²) that is 25 Å high.", "dft": "Plane-wave PAW DFT, with a cutoff of 510 eV (around which the plane waves fade out), a 3×3 mesh of k-points shifted from Γ by 0.5 and 0.5 of a step, Gaussian smearing of 0.2 eV and a dipole correction. Each gas is one molecule in a box, at the same cutoff. Structures were converged on r²SCAN+rVV10's own forces, nearly always to 0.04 eV/Å, and to 0.1 unless a doubt says otherwise, by our optimiser, in which a learned potential only chooses the next point. Each energy is then a single point with a search for lower electronic states, magnetic ones included. The values in optB88-vdW, rev-vdW-DF2 and RPBE are such single points on r²SCAN+rVV10's structures, and not those methods' own minima or saddles. RPBE has no dispersion term, so can put a state that dispersion binds, as it does a large adsorbed molecule, far too high.", "form": "Its form is the product of a first reaction on the clean face: scission of one of its C–H bonds. Our rule on r²SCAN+rVV10's rates picked it as the likeliest to last, of the forms that were calculated. The hydrogen that it leaves on the face is taken to go as H₂, with no barrier calculated. The fragment may well go on to lose more, which this layer leaves out.", "search": "Molecules were added one at a time, from 309 starts in all, which the potential PET-MAD (PET-MAD-S 1.6, learned from r²SCAN without spin), with D3(BJ) added, relaxed and ranked. The molecules could change their sites, and evenly spaced starts were tried too. The best were also annealed from 450 K with a second learned potential. At each listed coverage DFT took a few steps from the best few of each search, and relaxed the lowest. A lower packing may exist."}, "known_errors": ["This method's transition states missed our check against measurements: r²SCAN+rVV10 put 18 of 19, mostly of small molecules on silicon and metals, lower against the gas than experiments do, and was off by 0.38 eV on average (76% of their mean size, or 3.7 decades in a rate at 250 °C), and rev-vdW-DF2 by 0.30 eV (59%). A second check judged r²SCAN+rVV10's mean errors by pass marks that we fixed beforehand. Its measurements are mostly of small molecules, and its desorptions mostly of weakly bound ones, near 200 K. The 55 free-energy barriers to desorption from metals were 22% off, mostly too high, which passes, but is no better than guessing one value for all (rev-vdW-DF2 was 30% off, mostly too low, and misses). Without Au and Ag r²SCAN+rVV10's error is 32%, which would miss. The 31 on bare oxides and graphite were 18% off, which passes (rev-vdW-DF2 was 29% off, and misses). The 20 prefactors of desorption were 1.5 decades off, mostly too high, which only just passes, but is no better than guessing one value for all. The 16 free-energy barriers to a first reaction on metals were 26% off, mostly too low, which misses (rev-vdW-DF2 was 26% off, mostly too low, and misses). The 14 free-energy barriers to a layer's decomposition on metals were 51% off, mostly too high, which misses, and is no better than guessing one value for all (rev-vdW-DF2 was 50% off, and misses). The worst was four times too high, in a perfect layer that left its fragments no free site, and 3 more layers gave no value. The 10 chances that a precursor reacts at a collision were 4.2 decades off, too high in 8, which misses, and is no better than guessing one value for all (rev-vdW-DF2 was 4.0 decades off, too high in 8, and misses). About half of those references are our estimates from the dose that saturates a face, whereas the calculation is for its best site. The 12 chances that H₂ or CH₄ reacts at a collision with a metal were 1.6 decades off, too high in 12, which passes (rev-vdW-DF2 was 1.0 decades off, too high in 10, and passes). The 43 full layers' densities were 27% off, which misses. On metals the outcome was right for 42 of 43 molecules that react on heating, and 18 of 27 that leave whole, which misses. Another 5 of its slowest cases hadn't ended. No rate was checked for a precursor of Mo, Ru or Hf, on a native oxide, or for any precursor on a layer.", "Of 30 random early layers that were searched again, twice as hard and from another seed, 28 (nine on conductors) were compared in r²SCAN+rVV10, as the other two had since been given another form. The full layer's count changed in 10 (36%), by one molecule in seven and by two in three, so its density is rough. At the same coverage the mean energy of adding moved by 0.05 eV on average (4% of its mean size), either way. The first molecule's moved by over 0.1 eV in five, and by 0.69 eV (32%) at most.", "Every molecule takes one form, that of the first on the clean face, and counts only if it lies about as close to the face as that. Later reactions, such as further bonds to the face or cross-links, are left out, as are the barriers to adding each molecule. The cell holds a whole number of molecules, so the density comes in steps of 0.81 per nm². A real layer has disorder and gaps that so small a cell can't show.", "Energies are electronic ones, extrapolated to no smearing, with no zero-point, thermal or entropy terms and no spin–orbit coupling. They hold for this slab and coverage, and the slab's size wasn't varied for this case.", "These are calculated steps on ideal slabs, and no forecast of whether or where a film grows, even where the methods agree. A rule that we built on such steps called 22 of 50 published cases of selective deposition rightly (44%), where always saying “no selectivity” gets 25."], "doubts": ["Some of these results are doubtful; see the notes after them."], "coverages": {"about": "An energy of adding is the equation's, for each molecule that was added since the row before, and is negative where that is favourable. Heights are those of each molecule's top atom above the clean face's four highest heavy atoms. The hidden share and the widest opening (a circle's diameter) are of the molecules' van der Waals spheres, seen from straight above. The spacing is the mean distance to the nearest molecule's foot. Charges are Bader's, for each molecule's largest fragment. All but the energies are r²SCAN+rVV10's.", "in_order": [{"molecules": 0, "per_nm2": 0.0, "dipole_e_Å": 0.04, "work_function_eV": 4.98}, {"molecules": 1, "per_nm2": 0.8, "energy_of_adding_eV": {"r²SCAN+rVV10": -1.9, "rev-vdW-DF2": -1.44, "optB88-vdW": -1.39, "RPBE": 0.1}, "bonds_to_the_face": {"C–Ta": {"for_each_molecule": 3.0, "mean_Å": 2.41}, "N–Ta": {"for_each_molecule": 1.0, "mean_Å": 2.4}}, "heights_Å": [5.1], "spacing_Å": 11.4, "hidden_share": 0.35, "widest_opening_Å": 6.7, "charge_e": -0.88, "dipole_e_Å": 0.93, "work_function_eV": 3.66}, {"molecules": 2, "per_nm2": 1.6, "is": "the full layer", "bonds_to_the_face": {"C–Ta": {"for_each_molecule": 3.0, "mean_Å": 2.42}, "N–Ta": {"for_each_molecule": 1.0, "mean_Å": 2.44}}, "heights_Å": [5.4, 5.4], "spacing_Å": 6.6, "hidden_share": 0.69, "widest_opening_Å": 3.3, "charge_e": -0.98, "dipole_e_Å": 1.43, "work_function_eV": 2.92}, {"molecules": 3, "per_nm2": 2.4, "is": "one more than the full layer", "bonds_to_the_face": {"C–Ta": {"for_each_molecule": 3.0, "mean_Å": 2.43}, "N–Ta": {"for_each_molecule": 0.7, "mean_Å": 2.5}}, "heights_Å": [5.3, 5.4, 6.6], "spacing_Å": 5.0, "hidden_share": 0.91, "widest_opening_Å": 1.9, "charge_e": -0.9, "dipole_e_Å": 1.56, "work_function_eV": 2.72}]}, "full_layer": {"criterion": "By our own criterion the layer is full once further molecules would each gain over 1.0 eV less than the first, on average. That is, roughly and within bounds of our own, how much more weakly a molecule could bind and still be taken up and stay at 200 °C.", "molecules": 2, "per_nm2": 1.6, "count_by_each_method_among_the_listed_coverages": {"r²SCAN+rVV10": 2, "rev-vdW-DF2": 2, "optB88-vdW": 3, "RPBE": 2}}, "values": [{"quantity": "the energy of adding the first molecule", "eV": {"r²SCAN+rVV10": -1.9, "rev-vdW-DF2": -1.44, "optB88-vdW": -1.39, "RPBE": 0.1}, "agreement": "The slab's 3 methods with dispersion agree on the sign, and span 0.51 eV, or 27% of r²SCAN+rVV10's value. RPBE, without dispersion, has the opposite sign to r²SCAN+rVV10."}, {"quantity": "the mean energy of adding a molecule, up to the full layer", "eV": {"r²SCAN+rVV10": -1.74, "rev-vdW-DF2": -1.31, "optB88-vdW": -1.29, "RPBE": 0.36}, "agreement": "The slab's 3 methods with dispersion agree on the sign, and span 0.45 eV, or 26% of r²SCAN+rVV10's value. RPBE, without dispersion, has the opposite sign to r²SCAN+rVV10."}], "notes": ["optB88-vdW's values are less sure, since the program warned of the cell with 3 molecules (density in vacuum).", "rev-vdW-DF2's values are less sure, since the program warned of the cell with 3 molecules (density in vacuum).", "RPBE's values are less sure, since the program warned of the cell with 3 molecules (density in vacuum)."], "structure": {"about": "The full layer as r²SCAN+rVV10 relaxed it, in Å, without the hydrogens on carbon. The vacuum lies along +z.", "cell_in_the_plane": [[11.41, 0.0], [-3.8, 10.76]], "molecules": ["Si -2.84 6.35 16.04; C -3.76 6.69 14.46; C -3.97 5.65 17.36; C -2.03 7.88 16.72; C -0.22 5.48 16.06; N -1.58 5.14 15.58; C -1.87 3.78 16.06", "Si 0.97 11.72 16.05; C 0.05 12.07 14.47; C -0.15 11.01 17.36; C 1.76 13.26 16.73; C 3.60 10.88 16.05; N 2.24 10.53 15.58; C 1.96 9.16 16.06"], "atoms_of_the_face_that_they_are_bonded_to": "Ta 5.68 0.02 13.18; Ta 4.81 2.73 12.87; Ta 6.65 5.32 12.88; Ta -1.92 5.39 13.18; Ta -2.80 8.10 12.87; Ta 2.84 -0.06 12.88"}, "notes_on_the_results": {"doubts": ["The program warned of the cell with 3 molecules (density in vacuum)."]}, "run_times": ["search for a layer's packing with the learned potential PET-MAD and D3(BJ), 5 runs (85 to 169 atoms): 221 to 979 s each on 32 vCPUs (AMD EPYC).", "r²SCAN+rVV10 relaxation, with the learned potential PET-MAD choosing the steps, 3 runs (64 to 85 atoms): 130 to 360 s each on 16 vCPUs (AMD EPYC, Intel Xeon).", "r²SCAN+rVV10 single point, with a search for lower electronic states, 7 runs (64 to 148 atoms): 1,410 to 4,551 s each on 16 vCPUs (AMD EPYC, Intel Xeon).", "anneals by molecular dynamics, and relaxations with a learned potential, and not DFT, 4 runs (85 to 148 atoms): 107 to 148 s each on one shared H100.", "r²SCAN+rVV10 start of a relaxation, with the learned potential PET-MAD choosing the steps, 19 runs (85 to 148 atoms): 205 to 1,287 s each on 16 vCPUs (AMD EPYC, Intel Xeon).", "r²SCAN+rVV10 relaxation of a molecule in the DFT code, with the learned potential PET-MAD choosing the steps, 2 runs (2 to 22 atoms): 13 to 45 s each on 8 vCPUs (AMD EPYC).", "r²SCAN+rVV10 single point of a molecule in the DFT code, with a search for lower electronic states, 2 runs (2 to 22 atoms): 14 to 36 s each on 8 vCPUs (AMD EPYC).", "search for a layer's weakest molecule with the learned potential PET-MAD and D3(BJ) (106 atoms): 22 s on 16 vCPUs (Intel Xeon).", "rev-vdW-DF2 single point, with a search for lower electronic states, 4 runs (64 to 127 atoms): 569 to 1,065 s each on 16 vCPUs (AMD EPYC, Intel Xeon).", "optB88-vdW single point, with a search for lower electronic states, 4 runs (64 to 127 atoms): 677 to 935 s each on 16 vCPUs (AMD EPYC).", "RPBE single point, with a search for lower electronic states, 4 runs (64 to 127 atoms): 588 to 740 s each on 16 vCPUs (AMD EPYC, Intel Xeon).", "rev-vdW-DF2 single point of a molecule in the DFT code, with a search for lower electronic states, 2 runs (2 to 22 atoms): 14 to 46 s each on 8 vCPUs (AMD EPYC).", "optB88-vdW single point of a molecule in the DFT code, with a search for lower electronic states, 2 runs (2 to 22 atoms): 14 to 47 s each on 8 vCPUs (AMD EPYC).", "RPBE single point of a molecule in the DFT code, with a search for lower electronic states, 2 runs (2 to 22 atoms): 7 to 24 s each on 8 vCPUs (AMD EPYC)."]}